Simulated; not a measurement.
{"formula": "Sm3Ru", "space_group": "Pnma", "property": "plasma frequency and Fermi velocity", "method": {"name": "r²SCAN", "program": "Our DFT code and BoltzTraP2 26.3.1", "known_error": "In our tests on 28 metals, its plasma frequencies missed the measured ones by 13% in the median and were mostly too high, most of all in the magnets Fe and FeSn, at 1.7 and 2.6 times the measured."}, "notes": ["BoltzTraP2 interpolated the bands from 1430 irreducible k-points. The sums over the Fermi surface are at 300 K, without spin–orbit coupling. The plasma frequency is Drude's, unscreened. All electrons are taken to have one mean free path λ, which isn't calculated. Correlations that make electrons heavier are left out.", "The remaining notes are on the crystal's structure and ground state.", "Sm is calculated as trivalent, with its 4f electrons held in the core, so their moment and levels are left out. Its PAW file is pslibrary's, regenerated with an added f projector that was set by agreement with VASP."], "values": {"plasma_frequency_eV": 1.81, "rms_fermi_velocity_1e5_m_per_s": 2.17, "resistivity_times_mean_free_path_1e-16_ohm_m2": 35.4, "lowest_plasma_frequency_eV": 1.7, "highest_plasma_frequency_eV": 1.95, "resistivity_times_mean_free_path_along_best_axis_1e-16_ohm_m2": 32.3, "resistivity_times_mean_free_path_along_worst_axis_1e-16_ohm_m2": 39.6}, "structure": {"cell": {"a": 7.336, "b": 9.494, "c": 6.463}, "sites": [["Sm", "4c", 0.0468, 0.25, 0.1394], ["Sm", "8d", 0.1758, 0.0675, 0.6727], ["Ru", "4c", 0.389, 0.25, 0.9603]], "relaxed_in": "r²SCAN", "starting_structure": "a calculated one from the Materials Project"}, "ground_state": {"method": "r²SCAN", "program": "our DFT code", "energy_above_hull_meV_per_atom": 0, "magnetic_order_without_4f_moments": "none"}, "notes_on_the_results": {"notes": ["The plasma frequency is 1.95 eV along a, 1.78 along b and 1.70 along c, with a root mean square of 1.81. On their own k-mesh, these sums have 0.75 states per eV and atom at the Fermi level.", "The resistivity times λ is 32.3 × 10⁻¹⁶ Ω m² along a, 35.1 along b and 39.6 along c, with a harmonic mean of 35.4."]}, "run_times": {"this_property": ["Our DFT code, r²SCAN single point with band energies, 10 runs (16 atoms, 96 k-points): from 16 s (bands at 42 k-points) to 84 s (bands at 715 k-points) on 16 vCPUs (AMD EPYC), summing to 7.6 min.", "BoltzTraP2, band interpolation and Boltzmann transport, 5 runs (16 atoms, 12 bands): from 3 s (42 irreducible k-points) to 12 s (1,430 irreducible k-points) on 4 vCPUs (AMD EPYC), summing to 28 s.", "Together these used 2.1 vCPU-hours."]}}